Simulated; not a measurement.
{"formula": "Y2Co3Ge5", "space_group": "Ibam", "property": "magnetic moments under pressure", "method": {"name": "r²SCAN, from cells of slightly less and more volume with the shape and atoms relaxed, at 0 K", "program": "dft", "known_error": "In our tests of r²SCAN on three strongly magnetic metals, the net moment's fall with pressure was within 12% of the measured one in two of them, but three times too small in YFe₂, and in 29 crystals whose d ln m/d ln V was 1 or more, another meta-GGA found no magnetic order in half, and typically differed by a factor of two in the rest."}, "notes": ["The remaining notes are on the crystal's structure and ground state.", "r²SCAN can give a metal moments that are too large, or that the real one lacks, and can choose the wrong order."], "caution": "Some of these results are doubtful; see the notes after them.", "values": {"log_moment_slope_with_log_volume": 2.27, "hydrostatic_bulk_modulus_GPa": 124}, "structure": {"cell": {"a": 9.609, "b": 11.604, "c": 5.775}, "sites": [["Y", "8j", 0.2345, 0.3639, 0], ["Co", "4a", 0, 0, 0.25], ["Co", "8j", 0.1056, 0.639, 0], ["Ge", "4b", 0.5, 0, 0.25], ["Ge", "8g", 0, 0.2282, 0.25], ["Ge", "8j", 0.1632, 0.0948, 0]], "relaxed_in": "r²SCAN", "starting_structure": "a calculated one from the Materials Project"}, "ground_state": {"method": "r²SCAN", "program": "dft", "energy_above_hull_meV_per_atom": 0, "magnetic_order": "ferromagnetic"}, "notes_on_the_results": {"notes": ["With 2% less and more volume (steps of 0.02 in ln V), and the shape and atoms relaxed, in the same magnetic order, the pressure changes by +2.60 and −2.36 GPa, which is a bulk modulus of 124 GPa. Each 1% of volume changes a by 0.28%, b by 0.30% and c by 0.42%.", "The integral of the spin density's size, which is 0.14 μB per atom, changes by −4.68% when squeezed and by +4.39% when stretched, so d ln m/d ln V is 2.27. The net moment changes by −0.030 and +0.026 μB per formula unit.", "Its elastic constants didn't settle whether the structure is mechanically stable, and these results are for it with its symmetry kept.", "The remaining notes are on the crystal's structure and ground state.", "The crystal's relaxation began in space group C2/c with 20 atoms in the primitive cell, and ended within 0.03 Å of the higher symmetry of space group Ibam."]}, "run_times": {"this_property": ["r²SCAN relaxation in a fixed cell, 9 runs (20 atoms, 288 k-points, spin-polarised): from 97 s (2 steps) to 3.9 min (5 steps) on 16 vCPUs (AMD EPYC), summing to 26 min."]}}